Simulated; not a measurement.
{"formula": "NiIrCuSn", "space_group": "F-43m", "property": "band gap", "method": {"name": "HSE06, without phonons or spin–orbit coupling", "program": "dft", "known_error": "In our tests HSE06 closed several narrow gaps, of up to 0.3 eV, and an optical one of 0.75 eV. A zero can also be false where the real crystal has a lower symmetry."}, "values": {"band_gap_eV": 0.0, "band_gap_with_spin_orbit_eV": null}, "structure": {"cell": {"a": 6.089}, "sites": [["Ni", "4a", 0, 0, 0], ["Ir", "4b", 0.5, 0.5, 0.5], ["Cu", "4c", 0.25, 0.25, 0.25], ["Sn", "4d", 0.75, 0.75, 0.75]], "relaxed_in": "r²SCAN", "starting_structure": "a calculated one from the Alexandria database"}, "ground_state": {"method": "r²SCAN", "program": "dft", "energy_above_hull_meV_per_atom": 84, "band_gap_eV": 0.0, "band_gap_with_spin_orbit_eV": 0.0, "magnetic_order": "none"}, "notes_on_the_results": {"notes": ["HSE06 with spin–orbit coupling wasn't run, since so plain a metal would have no gap with it either."]}, "run_times": {"this_property": ["HSE06 single point with band energies (4 atoms, 7×7×7 k-mesh, bands at 7 k-points): 21 s on 16 vCPUs (Intel Xeon)."]}}